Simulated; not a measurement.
{"film": "amorphous In–Ga–Zn oxide (In:Ga:Zn = 4:2:3)", "defect": "one H in an oxygen vacancy", "method": "Plane-wave PAW DFT in VASP 6.6.1, with the potentials In_d, Ga_d_GW, Zn, O and H, at 450 eV, in a periodic amorphous cell of about 72 metal atoms, made self-consistent at the one k-point (¼, ¼, ¼). Each run begins with a rough one in PBEsol, which in a charged cell gives a BRMIX warning, as it starts from neutral atoms. Every run is a single point at a structure that r²SCAN relaxed in our DFT code, in a cell that a learned potential had quenched. A defect's structure is a minimum from a search about one site. It needn't be the lowest there, nor its charge the stable one. The cell has one defect for about 100 O, and a uniform background cancels any charge. Its O are matched to the perfect film's by the least movement, which also names any vacant site, and a distance from the defect is from the nearest of that site and its H. r²SCAN and LAK are meta-GGAs, and HSE06 is a screened hybrid. A quadrupole coupling, as NMR sees it, is C_Q = eQV_zz/h, where V_zz is the largest principal value in size of the electric field gradient at the nucleus, with the atoms at rest and no spin. η is that tensor's asymmetry, from 0 to 1, and near 1 the sign of C_Q means little. Q is 2.85783 for ²H, −25.58 for ¹⁷O, 772 for ¹¹⁵In, 107 for ⁷¹Ga and 122 for ⁶⁷Zn, in mb (Pyykkö, Mol. Phys. 116, 1328, 2018), the last good to 8%. The cores are frozen, so their polarisation is left out. The atoms described are any H, any hydroxyl's O, the nearest metal to any H on metal and, where electrons are trapped, the nearby metal or pair of metals whose spheres gain most s electrons in r²SCAN. Beside an H, those must also match the metals that hold the electrons in our DFT code. If that leaves no O or no metal, the most changed one is added, which is that within 4 Å whose 1s level the defect moves most, up or down. In, Ga and Zn count as bonded to O within 2.65, 2.35 and 2.5 Å, and to H within 2.45, 2.2 and 2.25, and H to O within 1.3.", "film's_making": "The film is modelled by 6 cubic, periodic and stoichiometric cells of 168 atoms, with no surface and no hydrogen of their own. A learned potential cooled each from a melt, at 10 K/ps from 1,900 to 700 K, at no pressure. 2 more of this film's cells were dropped for beginning to crystallise. r²SCAN relaxed the cells to zero pressure, though a cube keeps a shear stress of about 1 GPa, and aged them: it put a vacancy (neutral, and +2) or a proton at each O, or a hydride beside each metal atom, relaxed, undid that and relaxed again, and kept any form that was over 0.04 eV lower with no O–O or metal–metal bond. A wider search can still find lower ones. A sputtered or ALD film isn't made so, and its structure may differ.", "known_errors": "Against PySCF's r²SCAN with all electrons in 11 small molecules, the gradients at In, Ga and Zn were on average 10 to 12% too small with the usual potentials, and 2 to 4% with semicore ones, which free the next s and p shells. With either they were about 4% too small at O, and 3% too large at H. In four cells of amorphous InGaZnO₄, semicore potentials raised In's by 10%, Ga's by 9% and Zn's by 4%. No value here is corrected for that. In five defects' cells with the usual potentials, a cutoff of 600 eV or four k-points moved an element's in r²SCAN by under 1% on average. No larger cell was tried, and no second code has repeated a film.", "lab_check": "Against seven measured couplings of Zn, Ga and O in crystalline oxides and hydroxides, r²SCAN's median miss was 20%, which misses our bar of 15%, LAK's 20% and HSE06's 18%. r²SCAN's were 20 to 26% too small at three Ga, 43% at the one Zn, and up to 17% too large at three O. With semicore potentials, which we tried afterwards, its median miss was 18%. We found none at In or H, or in a film.", "series": "Quadrupole couplings: single H atoms in oxygen vacancies in amorphous In–Ga–Zn oxide (In:Ga:Zn = 4:2:3)", "cell": {"name": "cell 3, site 149, from a later search", "atoms_with_no_defect": "In32 Ga16 Zn24 O96", "side_Å": 13.0, "film's_density_g/cm³": 6.04}, "charge": "−1", "hydrogen_is": "H on metal", "metals_about_the_vacant_site_in_the_perfect_film": "InGaZn2", "atoms_within_4_Å_of_the_defect_or_described_below,_by_their_numbers_in_this_cell,_xyz_in_Å": "the vacant site: -1.64 0.52 -0.31; H 167: 0.00 0.00 0.00; Zn 60: -1.07 1.18 1.02; Zn 69: -0.28 -0.28 -1.59; Ga 44: -3.23 0.93 -0.55; O 96: -1.72 -1.82 -1.22; O 92: 0.75 2.02 1.42; In 14: -2.26 -1.71 0.83; In 5: 1.47 -1.75 1.35; O 137: 2.65 -0.47 0.12; O 121: -3.51 0.14 -2.25; O 83: -1.79 -0.20 2.37; O 164: -4.07 -0.35 0.73; O 108: -0.38 -2.64 1.12; O 135: 0.98 -1.65 -2.23; In 19: 2.55 1.65 0.33; O 103: -2.11 2.76 1.72; O 165: -0.28 0.96 -3.04; Zn 55: -2.03 1.80 -3.25; O 77: -4.36 2.50 -0.47; O 146: 1.24 -0.56 3.09; In 8: -0.12 -3.27 -1.12; In 21: -2.67 3.93 -0.08; O 158: -1.53 3.60 -2.27; Zn 64: -3.76 0.07 2.69; O 75: 1.83 -3.24 -0.22; In 30: -3.41 -2.01 -2.52; In 18: 3.08 -1.89 -1.38; O 140: 2.11 3.28 -0.84", "about_this_form": ["A wider search in r²SCAN has since found a lower form at this site and charge.", "In r²SCAN this form's highest filled level lies over the conduction edge or within 0.3 eV of it, so in a larger cell the band may take its electrons.", "The perfect film here is a lower form of the cell, to which the search for this defect led.", "Its H is bonded as at charge +1, and metals nearby trap the two further electrons. Except in Ga-rich films with no In, such forms nearly always lie over their site's form at +1 in HSE06, even with the Fermi level at the conduction edge."], "nuclei": [{"nucleus": "²H of atom 167", "is": "an H on metal", "neighbours_(and_how_many_O_each_metal_has)": "Zn at 1.64 Å (3 O), Zn at 1.89 Å (3 O); nearest O at 2.58 and 2.69 Å", "C_Q_MHz": {"r²SCAN": 0.051, "LAK": 0.053, "HSE06": 0.053}, "η": {"r²SCAN": 0.32, "LAK": 0.32, "HSE06": 0.34}}, {"nucleus": "¹⁷O of atom 77", "is": "the most changed O within 4 Å", "neighbours_(and_how_many_O_each_metal_has)": "Ga at 1.94 Å (3 O), Zn at 2.03 Å (4 O), In at 2.19 Å (5 O), In at 2.25 Å (6 O)", "from_the_defect_Å": 3.37, "in_the_perfect_film": "Ga at 1.86 Å (4 O), Zn at 2.11 Å (4 O), In at 2.23 Å (6 O), In at 2.27 Å (5 O)", "moved_from_there_Å": 0.14, "in_the_perfect_film_in_r²SCAN": {"C_Q_MHz": 3.13, "η": 0.75}, "C_Q_MHz": {"r²SCAN": 1.95, "LAK": 1.81, "HSE06": 2.01}, "η": {"r²SCAN": 0.96, "LAK": 0.88, "HSE06": 0.87}}, {"nucleus": "⁶⁷Zn of atom 69", "is": "the nearest metal to an H on metal", "neighbours": "O at 1.91, 1.97 and 2.14 Å; H at 1.64 Å; nearest metal In at 3.03 Å", "from_the_defect_Å": 1.64, "in_the_perfect_film": "O at 1.92, 2.00, 2.04 and 2.06 Å; nearest metal In at 3.05 Å", "moved_from_there_Å": 0.51, "in_the_perfect_film_in_r²SCAN": {"C_Q_MHz": 36.4, "η": 0.28}, "C_Q_MHz": {"r²SCAN": 23.6, "LAK": 24.1, "HSE06": 24.3}, "η": {"r²SCAN": 0.76, "LAK": 0.75, "HSE06": 0.78}}, {"nucleus": "⁷¹Ga of atom 44", "is": "a metal with a share of the trapped electrons", "neighbours": "O at 1.90, 1.94 and 1.99 Å; nearest metal Zn at 2.68 Å", "from_the_defect_Å": 1.66, "in_the_perfect_film": "O at 1.82, 1.86, 1.88 and 1.90 Å; nearest metal In at 3.02 Å", "moved_from_there_Å": 0.28, "s_electrons_gained_in_r²SCAN": 0.15, "in_the_perfect_film_in_r²SCAN": {"C_Q_MHz": 13.0, "η": 0.58}, "C_Q_MHz": {"r²SCAN": -15.3, "LAK": -17.1, "HSE06": -16.4}, "η": {"r²SCAN": 0.74, "LAK": 0.68, "HSE06": 0.72}}], "other_atoms_within_4_Å": {"columns": "the atom (and its neighbours), its distance from the defect in Å, C_Q in MHz in the perfect film in r²SCAN, the same here in r²SCAN, LAK and HSE06, and η here in r²SCAN", "rows": ["Zn 60 (3 O and 1 H, was 4 O) 1.59 -11.0 13.5 13.5 13.8 0.55", "O 96 (In3Zn) 2.51 2.13 1.91 1.82 2.03 0.75", "O 92 (In3Zn) 2.58 -2.51 -2.60 -2.42 -2.75 0.89", "In 14 (5 O, was 6 O) 2.58 174 -206 -203 -218 0.94", "In 5 (5 O) 2.65 -144 191 190 200 0.56", "O 137 (In3) 2.69 5.61 5.80 5.40 6.11 0.27", "O 121 (In2GaZn, was In2Ga) 2.72 -4.25 -3.95 -3.73 -4.01 0.61", "O 83 (In2Zn2) 2.78 2.92 -3.38 -3.18 -3.58 0.73", "O 164 (InGa2Zn) 2.79 2.34 -1.92 -1.77 -1.95 0.60", "O 108 (In3Zn) 2.89 2.03 2.04 1.92 -2.17 0.95", "O 135 (In3Zn) 2.94 -2.09 2.31 2.19 2.39 0.85", "In 19 (5 O) 3.05 195 202 200 214 0.40", "O 103 (In3Zn) 3.07 2.93 2.61 2.55 2.69 0.61", "O 165 (InZn2) 3.08 4.26 4.90 4.53 5.15 0.75", "Zn 55 (5 O, was 4 O) 3.23 46.7 37.5 38.5 37.6 0.39", "O 146 (In3Ga) 3.38 1.85 1.84 1.73 1.93 0.89", "In 8 (6 O) 3.46 -160 -164 -162 -174 0.44", "In 21 (6 O) 3.56 146 -137 -134 -142 0.65", "O 158 (In2GaZn) 3.65 -2.63 -2.62 -2.54 -2.72 0.80", "Zn 64 (4 O) 3.70 24.5 23.7 24.1 24.0 0.76", "O 75 (In4) 3.73 2.08 2.29 2.18 2.36 0.57", "In 30 (6 O) 3.79 -157 -190 -188 -201 0.89", "In 18 (6 O) 3.87 -306 -270 -269 -287 0.94", "O 140 (In2Ga) 4.00 4.83 4.81 4.41 5.07 0.21"]}, "run_times": ["r²SCAN ground state, with core levels and field gradients, in VASP, 2 runs (168 atoms): 633 to 1,061 s each on 16 vCPUs (AMD EPYC, Intel Xeon).", "LAK ground state, with core levels and field gradients, in VASP (168 atoms): 818 s on 16 vCPUs (AMD EPYC).", "HSE06 ground state, with core levels and field gradients, in VASP (168 atoms): 4,372 s on 16 vCPUs (Intel Xeon)."]}